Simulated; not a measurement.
{"subject": "Diffusion of Ar along the (10-12)[1-210] symmetric tilt boundary of Ru (hcp)", "series": ["Solutes and the host's own atoms diffusing along the (10-12)[1-210] symmetric tilt boundary of Ru (hcp), in which the moving element changes", "Diffusion of Ar along grain boundaries of Ru (hcp), in which the boundary changes", "Diffusion of Ar along the (10-12)[1-210] symmetric tilt boundary of metals, in which the host changes"], "method": "Plane-wave PAW r²SCAN, at a cutoff of 450 eV, with no spin–orbit coupling, zero-point energy, tunnelling or entropy. The periodic cell has 128 sites and one defect, 8.3 Å from its images. Its size is fixed, as are the atoms at its second boundary, 12.7 Å away. The perfect crystal's cell has 96 sites, and meshes that are about as dense. A learned potential proposed the defect's forms and the hops between them, some of several atoms at once, within about 4.5 Å of the boundary. An optimiser of ours then relaxed on r²SCAN's forces the forms that might be lowest, and the forms and saddles of the lowest routes, aiming at 0.03 eV/Å, on 6 k-points and with a Gaussian smearing of 0.25 eV. Those runs had no spin. It passed by those of the host's hops that the potential, corrected by the case's DFT results, put about 0.3 eV or more under their route's top. Hops in which atoms pass from site to site in a ring round the cell were left out. Each relaxed hop was traced from end to end, in steps that move no atom by more than about 1 Å, so a short one may have no points but its ends and its top. No frequencies were calculated. Each energy is a single point on 36 k-points, with a search for lower electronic states, extrapolated from a smearing of 0.15 eV. There the program solves a few k-points and interpolates to the rest, and the search's trials take a coarser mesh. The other methods are such single points on r²SCAN's deciding structures, on 36 k-points, scaled to their own volume of Ru: PBEsol (360 eV, lengths × 0.9954) and RPBE (360 eV, lengths × 1.0116). Lengths, charges and moments are r²SCAN's. A route is a chain of hops that carries Ar on without end, at least partly along the named direction, and its migration barrier is its highest point over that defect's lowest form. A guest and its vacancy or extra atom travel together, within about half the cell's width, so routes on which they part are left out. Each activation energy counts from the lowest state in its own cell, so where the boundary binds the mover it can have a higher one than the crystal and still carry more. An activation energy adds the cost of forming that defect from the lowest state of Ar in the same cell, with the host's atoms taken from or given to the perfect crystal.", "known_errors": "In random cases without a gap, a second search, twice as hard and on another potential, changed the easiest direction's value by 0.03 eV on average (2% of the mean value), and by over 0.1 eV in 4 of 32, and the other direction's by 0.02 eV on average (1% of the mean value), and by over 0.1 eV in 3 of 32. In tests, mostly of metals' grain boundaries, a new search in a cell of about twice the area changed the easiest direction's value by 0.15 eV on average (8% of the mean value), and by over 0.1 eV in 7 of 12, and the other direction's by 0.13 eV on average (6% of the mean value), and by over 0.1 eV in 3 of 11. One ordered boundary or interface at 0 K isn't a real one, which is more disordered and has many routes.", "lab_check": "This sort missed its lab check, of activation energies in metals. Differences between guests in one metal were off by 0.41 eV, or 148% of their measured size. Differences between metals' self-diffusion were off by 0.50 eV, or 54% of their measured size. Most guests' measurements are of the triple product, which includes segregation, and were compared with the route's top over the guest in the perfect crystal. The median of three of our higher-energy boundaries stood for a polycrystal. Each was taken in its easiest direction, though a real polycrystal needs the harder ones too.", "clean_boundary": {"method": "r²SCAN", "crystal": "hcp", "disorientation_deg": 84.59, "energy_J_m2": 0.97, "excess_volume_A": 0.09, "work_of_separation_J_m2": 5.69, "roomiest_hole_radius_A": 1.89, "roomiest_hole_radius_in_the_bulk_A": 1.89, "repeat_in_coincidence_cells": 1, "found_by": "A search of 2,447 trials on interatomic potentials, ranked by the learned PET-MAD, varied the grains' slide, the boundary's number of atoms and its repeat, at the crystal's composition. r²SCAN relaxed the lowest candidates, and this is the lowest of those that ended soundly, or the simplest that ties with it."}, "doubts": ["Some of these results are doubtful; see the notes after them."], "in_the_perfect_crystal": [{"defect": "Ar on a site", "searched": {"PET-MAD": {"starts": 5, "forms": 1}, "r²SCAN": {"forms": 1}}, "forms": [{"form": "A", "Ar": {"neighbours_A": {"Ru": [2.72, 2.72, 2.72, 2.72, 2.73, 2.73, 2.79, 2.8, 2.8, 2.8, 2.8, 2.8]}, "next_atom_beyond_those_A": 3.76, "Voronoi_volume_A3": 14.9, "from_the_nearest_Ru_site_A": 0.0, "Bader_charge_e": -0.15}, "over_the_lowest_form_eV": {"r²SCAN": 0.0}}], "lowest_form_over_the_lowest_state_of_Ar_here_eV": {"r²SCAN": 0.0, "PBEsol": 0.0, "RPBE": 0.0}}, {"defect": "Ar in place of Ru, with one Ru vacancy", "searched": {"PET-MAD": {"starts": 40, "forms": 12, "paths": 32}, "r²SCAN": {"forms": 3, "paths": 2, "further_tops_looked_at": 1}}, "forms": [{"form": "A", "Ar": {"neighbours_A": {"Ru": [2.44, 2.44, 2.45, 2.45]}, "next_atom_beyond_those_A": 3.06, "Voronoi_volume_A3": 17.7, "from_the_nearest_Ru_site_A": 1.32, "Bader_charge_e": -0.13}, "emptiest_Ru_site_before_it_was_emptied": {"neighbours_A": {"Ru": [2.64, 2.64, 2.64, 2.64, 2.64, 2.64, 2.7, 2.7, 2.7, 2.7, 2.7, 2.7]}, "next_atom_beyond_those_A": 3.78, "Voronoi_volume_A3": 13.5}, "nearest_atom_to_that_site_now_A": 1.32, "Ar_to_that_A": 1.32, "over_the_lowest_form_eV": {"r²SCAN": 0.0}}, {"form": "B", "Ar": {"neighbours_A": {"Ru": [2.41, 2.41, 2.45, 2.51]}, "next_atom_beyond_those_A": 3.01, "Voronoi_volume_A3": 17.6, "from_the_nearest_Ru_site_A": 1.35, "Bader_charge_e": -0.13}, "emptiest_Ru_site_before_it_was_emptied": {"neighbours_A": {"Ru": [2.64, 2.64, 2.64, 2.64, 2.64, 2.64, 2.7, 2.7, 2.7, 2.7, 2.7, 2.7]}, "next_atom_beyond_those_A": 3.78, "Voronoi_volume_A3": 13.5}, "nearest_atom_to_that_site_now_A": 1.36, "Ar_to_that_A": 1.36, "over_the_lowest_form_eV": {"r²SCAN": 0.12}}, {"form": "C", "Ar": {"neighbours_A": {"Ru": [2.63, 2.69, 2.71, 2.73, 2.75, 2.75, 2.76, 2.78, 2.82, 2.85, 2.86, 2.92]}, "next_atom_beyond_those_A": 3.65, "Voronoi_volume_A3": 15.0, "from_the_nearest_Ru_site_A": 0.15, "Bader_charge_e": -0.14}, "emptiest_Ru_site_before_it_was_emptied": {"neighbours_A": {"Ru": [2.64, 2.64, 2.64, 2.64, 2.64, 2.64, 2.7, 2.7, 2.7, 2.7, 2.7, 2.7]}, "next_atom_beyond_those_A": 3.78, "Voronoi_volume_A3": 13.5}, "nearest_atom_to_that_site_now_A": 2.47, "Ar_to_that_A": 4.5, "over_the_lowest_form_eV": {"r²SCAN": 2.01}}], "lowest_form_over_the_lowest_state_of_Ar_here_eV": {"r²SCAN": 0.61, "PBEsol": 0.9, "RPBE": 0.64}, "main_hops": [{"hop": 1, "between_forms": ["A", "C"], "atoms_that_move_A": [["Ru", 2.63], ["Ar", 1.22]], "Ar_at_the_top": {"neighbours_A": {"Ru": [2.44, 2.44, 2.64, 2.72, 2.81, 2.91, 2.91, 3.01, 3.02, 3.03]}, "next_atom_beyond_those_A": 3.17, "Voronoi_volume_A3": 15.9, "Bader_charge_e": -0.14}, "top_over_its_two_ends_eV": {"r²SCAN": [3.01, 0.99]}, "top_over_the_lowest_form_eV": {"r²SCAN": 3.01}}, {"hop": 2, "between_forms": ["B", "C"], "atoms_that_move_A": [["Ru", 2.46], ["Ar", 1.22]], "Ar_at_the_top": {"neighbours_A": {"Ru": [2.46, 2.53, 2.54, 2.58, 2.77, 2.84, 2.96, 3.04, 3.11, 3.11, 3.11]}, "next_atom_beyond_those_A": 3.31, "Voronoi_volume_A3": 15.9, "Bader_charge_e": -0.14}, "top_over_its_two_ends_eV": {"r²SCAN": [2.98, 1.09]}, "top_over_the_lowest_form_eV": {"r²SCAN": 3.1}}], "lowest_route_in_any_direction": {"hops_in_a_repeat": 8, "repeat_A": 4.26, "highest_hop": 2, "migration_barrier_eV": {"r²SCAN": 3.1, "PBEsol": 3.18, "RPBE": 2.87}}}, {"defect": "Ar as an interstitial, or on a site beside an interstitial Ru atom", "not_calculated": "The learned potential put this defect's forms, and any routes that it found, over 1 eV above another's."}], "at_the_boundary": [{"defect": "Ar on a site", "searched": {"PET-MAD": {"starts": 22, "forms": 6}, "r²SCAN": {"forms": 1}}, "forms": [{"form": "A", "Ar": {"height_A": 0.0, "neighbours_A": {"Ru": [2.51, 2.79, 2.8, 2.86, 2.87, 2.87, 2.88, 2.98, 2.99, 2.99, 2.99, 3.04, 3.04]}, "next_atom_beyond_those_A": 3.67, "Voronoi_volume_A3": 16.5, "from_the_nearest_Ru_site_A": 0.06, "Bader_charge_e": -0.13}, "over_the_lowest_form_eV": {"r²SCAN": 0.0}}], "lowest_form_over_the_lowest_state_of_Ar_here_eV": {"r²SCAN": 0.0, "PBEsol": 0.0, "RPBE": 0.0}}, {"defect": "Ar in place of Ru, with one Ru vacancy", "searched": {"PET-MAD": {"starts": 122, "forms": 88, "paths": 483}, "r²SCAN": {"forms": 18, "paths": 17, "further_tops_looked_at": 11}}, "forms": [{"form": "A", "Ar": {"height_A": 0.0, "neighbours_A": {"Ru": [2.59, 2.59, 2.59, 2.59, 2.88, 2.88, 3.17, 3.17, 3.27, 3.27, 3.33, 3.33, 3.33, 3.33]}, "next_atom_beyond_those_A": 4.07, "Voronoi_volume_A3": 18.0, "from_the_nearest_Ru_site_A": 0.79, "Bader_charge_e": -0.12}, "emptiest_Ru_site_before_it_was_emptied": {"height_A": 0.0, "neighbours_A": {"Ru": [2.53, 2.53, 2.53, 2.53, 2.59, 2.64, 2.64, 2.64, 2.64, 2.7, 2.7]}, "next_atom_beyond_those_A": 3.55, "Voronoi_volume_A3": 12.9}, "nearest_atom_to_that_site_now_A": 1.8, "Ar_to_that_A": 1.8, "over_the_lowest_form_eV": {"r²SCAN": 0.0}}, {"form": "B", "Ar": {"height_A": 0.0, "neighbours_A": {"Ru": [2.46, 2.47]}, "next_atom_beyond_those_A": 2.77, "Voronoi_volume_A3": 19.9, "from_the_nearest_Ru_site_A": 1.36, "Bader_charge_e": -0.1}, "emptiest_Ru_site_before_it_was_emptied": {"height_A": 0.0, "neighbours_A": {"Ru": [2.59, 2.67, 2.67, 2.67, 2.67, 2.7, 2.7, 2.93, 2.93, 2.93, 2.93, 2.94, 2.94]}, "next_atom_beyond_those_A": 3.74, "Voronoi_volume_A3": 14.8}, "nearest_atom_to_that_site_now_A": 1.36, "Ar_to_that_A": 1.36, "over_the_lowest_form_eV": {"r²SCAN": 0.43}}, {"form": "C", "Ar": {"height_A": 0.81, "neighbours_A": {"Ru": [2.38, 2.41, 2.51, 2.54]}, "next_atom_beyond_those_A": 2.83, "Voronoi_volume_A3": 17.0, "from_the_nearest_Ru_site_A": 0.98, "Bader_charge_e": -0.13}, "emptiest_Ru_site_before_it_was_emptied": {"height_A": 0.0, "neighbours_A": {"Ru": [2.53, 2.53, 2.53, 2.53, 2.59, 2.64, 2.64, 2.64, 2.64, 2.7, 2.7]}, "next_atom_beyond_those_A": 3.55, "Voronoi_volume_A3": 12.9}, "nearest_atom_to_that_site_now_A": 1.67, "Ar_to_that_A": 1.67, "over_the_lowest_form_eV": {"r²SCAN": 1.09}}, {"form": "D", "Ar": {"height_A": 0.47, "neighbours_A": {"Ru": [2.35, 2.53, 2.69, 2.74, 2.8, 3.01]}, "next_atom_beyond_those_A": 3.06, "Voronoi_volume_A3": 17.8, "from_the_nearest_Ru_site_A": 0.7, "Bader_charge_e": -0.12}, "emptiest_Ru_site_before_it_was_emptied": {"height_A": 1.95, "neighbours_A": {"Ru": [2.53, 2.53, 2.59, 2.6, 2.6, 2.67, 2.67, 2.7, 2.7, 2.81, 2.93, 2.93]}, "next_atom_beyond_those_A": 3.66, "Voronoi_volume_A3": 13.6}, "nearest_atom_to_that_site_now_A": 2.24, "Ar_to_that_A": 2.24, "over_the_lowest_form_eV": {"r²SCAN": 1.16}}, {"form": "E", "Ar": {"height_A": 0.0, "neighbours_A": {"Ru": [2.52, 2.77, 2.82, 2.83, 2.86, 2.88, 2.88, 2.96, 2.96, 2.99, 2.99, 3.03, 3.03]}, "next_atom_beyond_those_A": 3.74, "Voronoi_volume_A3": 16.4, "from_the_nearest_Ru_site_A": 0.09, "Bader_charge_e": -0.13}, "emptiest_Ru_site_before_it_was_emptied": {"height_A": 0.0, "neighbours_A": {"Ru": [2.53, 2.53, 2.53, 2.53, 2.59, 2.64, 2.64, 2.64, 2.64, 2.7, 2.7]}, "next_atom_beyond_those_A": 3.55, "Voronoi_volume_A3": 12.9}, "nearest_atom_to_that_site_now_A": 2.43, "Ar_to_that_A": 3.66, "over_the_lowest_form_eV": {"r²SCAN": 1.37}}, {"form": "F", "Ar": {"height_A": 1.68, "neighbours_A": {"Ru": [2.38, 2.38, 2.42, 2.43]}, "next_atom_beyond_those_A": 2.99, "Voronoi_volume_A3": 17.1, "from_the_nearest_Ru_site_A": 1.04, "Bader_charge_e": -0.14}, "emptiest_Ru_site_before_it_was_emptied": {"height_A": 1.95, "neighbours_A": {"Ru": [2.53, 2.53, 2.59, 2.6, 2.6, 2.67, 2.67, 2.7, 2.7, 2.81, 2.93, 2.93]}, "next_atom_beyond_those_A": 3.66, "Voronoi_volume_A3": 13.6}, "nearest_atom_to_that_site_now_A": 1.78, "Ar_to_that_A": 1.78, "over_the_lowest_form_eV": {"r²SCAN": 1.84}}], "lowest_form_over_the_lowest_state_of_Ar_here_eV": {"r²SCAN": 0.28, "PBEsol": 0.46, "RPBE": 0.33}, "main_hops": [{"hop": 1, "between_forms": ["E", "B"], "atoms_that_move_A": [["Ru", 2.43], ["Ar", 1.28]], "Ar_at_the_top": {"height_A": 0.0, "neighbours_A": {"Ru": [2.46, 2.46, 2.67, 2.9, 2.9, 2.92]}, "next_atom_beyond_those_A": 3.11, "Voronoi_volume_A3": 18.2, "Bader_charge_e": -0.12}, "top_over_its_two_ends_eV": {"r²SCAN": [1.17, 2.12]}, "top_over_the_lowest_form_eV": {"r²SCAN": 2.55}}, {"hop": 2, "between_forms": ["D", "E"], "atoms_that_move_A": [["Ru", 2.35]], "Ru_at_the_top": {"height_A": 1.05, "neighbours_A": {"Ru": [2.38, 2.45, 2.48, 2.59, 2.72, 2.72]}, "next_atom_beyond_those_A": 3.03, "Voronoi_volume_A3": 16.4, "Bader_charge_e": 0.04}, "top_over_its_two_ends_eV": {"r²SCAN": [1.84, 1.62]}, "top_over_the_lowest_form_eV": {"r²SCAN": 3.0}}, {"hop": 3, "between_forms": ["F", "one that isn't listed"], "atoms_that_move_A": [["Ru", 2.41], ["Ar", 1.84]], "Ar_at_the_top": {"height_A": 1.86, "neighbours_A": {"Ru": [2.34, 2.49, 2.49, 2.69, 2.84, 2.88, 3.01, 3.01]}, "next_atom_beyond_those_A": 3.08, "Voronoi_volume_A3": 16.3, "Bader_charge_e": -0.15}, "top_over_the_lowest_form_eV": {"r²SCAN": 3.55}}, {"hop": 4, "between_forms": ["D", "one that isn't listed"], "atoms_that_move_A": [["Ru", 2.84], ["Ar", 1.91]], "Ar_at_the_top": {"height_A": 1.36, "neighbours_A": {"Ru": [2.42, 2.55, 2.55, 2.68, 2.72, 2.73, 2.97, 3.04]}, "next_atom_beyond_those_A": 3.18, "Voronoi_volume_A3": 16.6, "Bader_charge_e": -0.14}, "top_over_the_lowest_form_eV": {"r²SCAN": 3.66}}, {"hop": 5, "between_forms": ["C", "F"], "atoms_that_move_A": [["Ru", 2.62], ["Ar", 1.08]], "Ar_at_the_top": {"height_A": 1.21, "neighbours_A": {"Ru": [2.58, 2.62, 2.64, 2.73, 2.73, 2.77, 2.82, 2.93, 2.97, 3.03, 3.04]}, "next_atom_beyond_those_A": 3.52, "Voronoi_volume_A3": 16.0, "Bader_charge_e": -0.16}, "top_over_its_two_ends_eV": {"r²SCAN": [2.61, 1.86]}, "top_over_the_lowest_form_eV": {"r²SCAN": 3.7}}], "lowest_route_along_[1-210]": {"hops_in_a_repeat": 6, "repeat_A": {"[1-210]": 2.7, "[10-1-1]": 0.0}, "highest_hop": 2, "migration_barrier_eV": {"r²SCAN": 3.0, "PBEsol": 3.02, "RPBE": 2.74}}, "lowest_route_along_[10-1-1]": {"highest_hop": 5, "migration_barrier_eV": {"r²SCAN": 3.7, "PBEsol": 3.72, "RPBE": 3.41}}}, {"defect": "Ar as an interstitial, or on a site beside an interstitial Ru atom", "searched": {"PET-MAD": {"starts": 131, "forms": 57, "paths": 942}, "r²SCAN": {"forms": 12, "paths": 8, "further_tops_looked_at": 9}}, "forms": [{"form": "A", "Ar": {"height_A": 0.98, "neighbours_A": {"Ru": [2.21, 2.22, 2.24, 2.3, 2.57, 2.58]}, "next_atom_beyond_those_A": 3.08, "Voronoi_volume_A3": 12.6, "from_the_nearest_Ru_site_A": 1.67, "Bader_charge_e": -0.26}, "over_the_lowest_form_eV": {"r²SCAN": 0.0}}, {"form": "B", "Ar": {"height_A": 2.17, "neighbours_A": {"Ru": [2.21, 2.21, 2.25, 2.29]}, "next_atom_beyond_those_A": 2.63, "Voronoi_volume_A3": 12.7, "from_the_nearest_Ru_site_A": 1.47, "Bader_charge_e": -0.25}, "host_atoms_well_off_their_sites": 1, "over_the_lowest_form_eV": {"r²SCAN": 0.51}}, {"form": "C", "Ar": {"height_A": 1.74, "neighbours_A": {"Ru": [2.5, 2.5, 2.54, 2.62, 2.75, 2.9, 2.95, 2.96, 3.0, 3.06]}, "next_atom_beyond_those_A": 3.14, "Voronoi_volume_A3": 15.5, "from_the_nearest_Ru_site_A": 0.37, "Bader_charge_e": -0.15}, "Ru_atom_farthest_off_a_site": {"height_A": 0.73, "neighbours_A": {"Ru": [2.26, 2.27, 2.3, 2.46, 2.66, 2.69, 2.79, 2.8]}, "next_atom_beyond_those_A": 3.07, "Voronoi_volume_A3": 13.1, "from_the_nearest_Ru_site_A": 1.44}, "Ar_to_that_A": 3.29, "host_atoms_well_off_their_sites": 2, "over_the_lowest_form_eV": {"r²SCAN": 1.08}}], "lowest_form_over_the_lowest_state_of_Ar_here_eV": {"r²SCAN": 3.02, "PBEsol": 2.82, "RPBE": 3.04}, "main_hops": [{"hop": 1, "between_forms": ["A", "A"], "atoms_that_move_A": [["Ar", 2.71]], "Ar_at_the_top": {"height_A": 1.19, "neighbours_A": {"Ru": [2.13, 2.16, 2.22]}, "next_atom_beyond_those_A": 2.5, "Voronoi_volume_A3": 12.8, "Bader_charge_e": -0.26}, "top_over_its_two_ends_eV": {"r²SCAN": [0.83, 0.83]}, "top_over_the_lowest_form_eV": {"r²SCAN": 0.83}}, {"hop": 2, "between_forms": ["B", "C"], "atoms_that_move_A": [["Ru", 3.04], ["Ar", 1.8]], "Ar_at_the_top": {"height_A": 1.98, "neighbours_A": {"Ru": [2.45, 2.55, 2.55, 2.58, 2.65, 2.74, 2.75, 2.87, 2.92, 3.08, 3.08, 3.09]}, "next_atom_beyond_those_A": 3.46, "Voronoi_volume_A3": 14.6, "Bader_charge_e": -0.17}, "top_over_its_two_ends_eV": {"r²SCAN": [2.04, 1.47]}, "top_over_the_lowest_form_eV": {"r²SCAN": 2.55}}, {"hop": 3, "between_forms": ["one that isn't listed", "C"], "atoms_that_move_A": [["Ru", 2.68], ["Ru", 1.92], ["Ar", 1.68], ["Ru", 0.83]], "Ar_at_the_top": {"height_A": 1.56, "neighbours_A": {"Ru": [2.4, 2.41, 2.41, 2.57, 2.59, 2.81, 2.88, 2.95]}, "next_atom_beyond_those_A": 3.06, "Voronoi_volume_A3": 14.6, "Bader_charge_e": -0.18}, "top_over_the_lowest_form_eV": {"r²SCAN": 2.55}}], "lowest_route_along_[1-210]": {"hops_in_a_repeat": 1, "repeat_A": {"[1-210]": 2.7, "[10-1-1]": 0.0}, "highest_hop": 1, "migration_barrier_eV": {"r²SCAN": 0.83, "PBEsol": 0.87, "RPBE": 0.74}}, "lowest_route_along_[10-1-1]": {"hops_in_a_repeat": 12, "repeat_A": {"[1-210]": 0.0, "[10-1-1]": 6.33}, "highest_hop": 3, "migration_barrier_eV": {"r²SCAN": 2.55, "PBEsol": 2.88, "RPBE": 2.24}}}], "result": {"in the perfect crystal": {"carried_in_r²SCAN_by": "Ar in place of Ru, with one Ru vacancy", "activation_energy_eV": {"r²SCAN": 3.72, "PBEsol": 4.08, "RPBE": 3.51}}, "along [1-210]": {"carried_in_r²SCAN_by": "Ar in place of Ru, with one Ru vacancy", "activation_energy_eV": {"r²SCAN": 3.28, "PBEsol": 3.48, "RPBE": 3.06}}, "along [10-1-1]": {"carried_in_r²SCAN_by": "Ar in place of Ru, with one Ru vacancy", "activation_energy_eV": {"r²SCAN": 3.97, "PBEsol": 4.18, "RPBE": 3.73}}, "segregation_energy_eV_negative_if_bound": {"r²SCAN": -1.56, "PBEsol": -1.41, "RPBE": -1.46}, "easiest_top_over_the_lowest_state_in_the_perfect_crystal_eV": {"r²SCAN": 1.72, "PBEsol": 2.07, "RPBE": 1.6}, "easiest_direction_less_the_perfect_crystal_eV": {"r²SCAN": -0.44, "PBEsol": -0.6, "RPBE": -0.45}, "agreement": "The methods agree on the sign. In r²SCAN, PBEsol and RPBE the activation energy is lower along the boundary. They span 0.16 eV, or 27% of the largest.", "with_the_segregation_energy_counted": {"about": "That difference plus the segregation energy is the change in the activation energy of the flux of Ar, while it's dilute and in equilibrium with the perfect crystal. A strongly bound one soon fills its sites, and then gains less.", "easiest_direction_less_the_perfect_crystal_eV": {"r²SCAN": -2.0, "PBEsol": -2.0, "RPBE": -1.91}, "agreement": "The methods agree on the sign. In r²SCAN, PBEsol and RPBE that flux has a lower activation energy along the boundary. They span 0.09 eV, or 5% of the largest."}, "log10_rates": {"about": "The common logarithm of (kT/h) exp(−E/kT), per second, with that activation energy as E. The prefactor is assumed, and entropies and correlation are left out, so it may be off by a few powers of ten.", "at_100_C": {"easiest direction": {"r²SCAN": -31.4, "PBEsol": -34.1, "RPBE": -28.4, "spread": 5.7}, "perfect crystal": {"r²SCAN": -37.4, "PBEsol": -42.2, "RPBE": -34.5, "spread": 7.7}}, "at_400_C": {"easiest direction": {"r²SCAN": -11.4, "PBEsol": -12.9, "RPBE": -9.8, "spread": 3.1}, "perfect crystal": {"r²SCAN": -14.7, "PBEsol": -17.4, "RPBE": -13.1, "spread": 4.3}}}}, "structures": {"of": "Ar in place of Ru, with one Ru vacancy, at the boundary, relaxed in r²SCAN", "cell_A": [[5.4082, 6.3328, 0.0], [-5.4082, 6.3328, 0.0], [0.0, 0.0, 25.3881]], "boundary_at_z_A": 12.69, "symbols": "Ru Ru Ru Ru Ru Ru Ru Ru Ru Ru Ru Ru Ru Ru Ru Ru Ru Ru Ru Ru Ru Ru Ru Ru Ru Ru Ru Ru Ru Ru Ru Ru Ru Ru Ru Ru Ru Ru Ru Ru Ru Ru Ru Ru Ru Ru Ru Ru Ru Ru Ru Ru Ru Ru Ru Ru Ru Ru Ru Ru Ru Ru Ru Ru Ru Ru Ru Ru Ru Ru Ru Ru Ru Ru Ru Ru Ru Ru Ru Ru Ru Ru Ru Ru Ru Ru Ru Ru Ru Ru Ru Ru Ru Ru Ru Ru Ru Ru Ru Ru Ru Ru Ru Ru Ru Ru Ru Ru Ru Ru Ru Ru Ru Ru Ru Ru Ru Ru Ru Ru Ru Ru Ru Ru Ru Ru Ar", "lowest_form_A": [[-2.7, 10.18, 0.0], [-2.7, 7.59, 0.0], [-1.35, 12.03, 1.31], [-1.35, 9.3, 1.95], [-1.35, 9.3, 23.44], [-1.35, 12.03, 24.08], [0.0, 3.85, 0.0], [0.0, 1.26, 0.0], [1.35, 5.7, 1.31], [1.35, 2.97, 1.95], [1.35, 2.97, 23.44], [1.35, 5.7, 24.08], [0.0, 10.18, 0.0], [0.0, 7.59, 0.0], [1.35, 12.03, 1.31], [1.35, 9.3, 1.95], [1.35, 9.3, 23.44], [1.35, 12.03, 24.08], [2.7, 10.18, 0.0], [2.7, 7.59, 0.0], [4.06, 12.03, 1.31], [4.06, 9.3, 1.95], [4.06, 9.3, 23.44], [4.06, 12.03, 24.08], [-2.7, 7.3, 2.93], [-2.7, 11.05, 3.45], [-1.35, 9.06, 4.53], [-1.35, 6.48, 5.02], [-2.7, 10.79, 6.08], [-2.7, 8.19, 6.62], [-1.34, 12.51, 7.66], [-1.34, 9.93, 8.16], [-2.7, 7.93, 9.26], [-2.7, 11.69, 9.71], [-1.35, 9.62, 10.72], [-1.37, 7.0, 11.38], [-1.37, 7.0, 14.0], [-1.35, 9.62, 14.67], [-2.7, 11.69, 15.68], [-2.7, 7.93, 16.12], [-1.34, 9.93, 17.23], [-1.34, 12.52, 17.73], [-2.7, 8.19, 18.77], [-2.7, 10.78, 19.3], [-1.35, 6.48, 20.36], [-1.35, 9.06, 20.86], [-2.7, 11.05, 21.94], [-2.7, 7.3, 22.46], [0.0, 0.97, 2.92], [0.0, 4.72, 3.44], [1.35, 2.73, 4.53], [1.35, 0.14, 5.02], [-0.0, 4.46, 6.07], [-0.0, 1.86, 6.63], [1.35, 6.18, 7.66], [1.35, 3.6, 8.16], [0.01, 1.6, 9.26], [0.0, 5.36, 9.81], [1.35, 3.29, 10.72], [1.37, 0.67, 11.38], [-0.03, 2.5, 12.69], [-0.05, 5.11, 12.69], [1.37, 0.67, 14.0], [1.36, 3.29, 14.67], [0.0, 5.36, 15.58], [0.01, 1.6, 16.12], [1.35, 3.6, 17.23], [1.35, 6.18, 17.73], [-0.0, 1.86, 18.76], [-0.0, 4.46, 19.32], [1.35, 0.14, 20.36], [1.35, 2.73, 20.85], [0.0, 4.72, 21.94], [0.0, 0.97, 22.47], [0.0, 7.3, 2.92], [0.0, 11.05, 3.44], [1.35, 9.07, 4.53], [1.35, 6.48, 5.02], [0.0, 10.8, 6.07], [0.0, 8.19, 6.63], [1.35, 12.51, 7.67], [1.35, 9.93, 8.16], [-0.01, 7.94, 9.26], [-0.0, 11.7, 9.82], [1.37, 9.7, 10.73], [1.36, 7.02, 11.34], [0.04, 8.83, 12.69], [0.06, 11.44, 12.69], [1.36, 7.02, 14.05], [1.37, 9.7, 14.66], [-0.0, 11.7, 15.58], [-0.01, 7.94, 16.12], [1.35, 9.93, 17.23], [1.35, 12.52, 17.72], [0.0, 8.19, 18.76], [0.0, 10.8, 19.32], [1.35, 6.48, 20.37], [1.35, 9.07, 20.86], [0.0, 11.05, 21.94], [0.0, 7.3, 22.47], [2.7, 7.3, 2.92], [2.7, 11.06, 3.44], [4.06, 9.07, 4.53], [4.06, 6.48, 5.02], [2.7, 10.79, 6.08], [2.7, 8.19, 6.62], [4.06, 12.51, 7.67], [4.06, 9.93, 8.16], [2.71, 7.92, 9.24], [2.71, 11.69, 9.78], [4.04, 9.7, 10.73], [4.05, 7.02, 11.34], [2.7, 8.83, 12.69], [2.71, 11.48, 12.69], [4.05, 7.02, 14.04], [4.04, 9.7, 14.66], [2.71, 11.69, 15.6], [2.71, 7.92, 16.15], [4.06, 9.93, 17.23], [4.06, 12.51, 17.72], [2.71, 8.19, 18.77], [2.7, 10.79, 19.31], [4.06, 6.48, 20.37], [4.06, 9.07, 20.86], [2.7, 11.05, 21.94], [2.7, 7.3, 22.47], [-2.7, 10.62, 12.69]], "top_of_the_easiest_route_A": [[-2.7, 10.18, 0.0], [-2.7, 7.59, 0.0], [-1.35, 12.03, 1.31], [-1.35, 9.3, 1.95], [-1.35, 9.3, 23.44], [-1.35, 12.03, 24.08], [0.0, 3.85, 0.0], [0.0, 1.26, 0.0], [1.35, 5.7, 1.31], [1.35, 2.97, 1.95], [1.35, 2.97, 23.44], [1.35, 5.7, 24.08], [0.0, 10.18, 0.0], [0.0, 7.59, 0.0], [1.35, 12.03, 1.31], [1.35, 9.3, 1.95], [1.35, 9.3, 23.44], [1.35, 12.03, 24.08], [2.7, 10.18, 0.0], [2.7, 7.59, 0.0], [4.06, 12.03, 1.31], [4.06, 9.3, 1.95], [4.06, 9.3, 23.44], [4.06, 12.03, 24.08], [-2.71, 7.3, 2.93], [-2.7, 11.06, 3.44], [-1.35, 9.06, 4.54], [-1.35, 6.48, 5.02], [-2.7, 10.8, 6.08], [-2.7, 8.2, 6.62], [-1.34, 12.51, 7.67], [-1.36, 9.96, 8.2], [-2.7, 7.94, 9.27], [-2.72, 11.7, 9.67], [-1.37, 6.83, 11.41], [-2.82, 8.82, 12.69], [-1.34, 6.99, 14.0], [-1.27, 9.6, 14.6], [-2.72, 11.69, 15.64], [-2.7, 7.92, 16.14], [-1.35, 9.93, 17.2], [-1.35, 12.52, 17.72], [-2.7, 8.19, 18.77], [-2.7, 10.79, 19.32], [-1.35, 6.48, 20.36], [-1.35, 9.06, 20.85], [-2.7, 11.05, 21.94], [-2.7, 7.3, 22.46], [0.0, 0.97, 2.92], [0.0, 4.72, 3.44], [1.35, 2.74, 4.53], [1.35, 0.14, 5.04], [-0.0, 4.47, 6.06], [-0.0, 1.85, 6.62], [1.34, 6.2, 7.67], [1.36, 3.59, 8.13], [0.01, 1.56, 9.24], [0.02, 5.37, 9.8], [1.29, 3.29, 10.67], [1.32, 0.58, 11.4], [-0.03, 2.49, 12.7], [-0.06, 5.07, 12.75], [1.36, 0.67, 14.03], [1.32, 3.31, 14.69], [0.02, 5.36, 15.6], [0.02, 1.58, 16.17], [1.35, 3.59, 17.25], [1.35, 6.18, 17.73], [0.0, 1.85, 18.77], [-0.0, 4.46, 19.32], [1.35, 0.14, 20.36], [1.35, 2.73, 20.86], [0.0, 4.72, 21.94], [0.0, 0.97, 22.46], [0.0, 7.3, 2.92], [0.0, 11.06, 3.45], [1.35, 9.07, 4.53], [1.35, 6.48, 5.03], [-0.01, 10.8, 6.08], [0.0, 8.2, 6.63], [1.36, 12.54, 7.69], [1.35, 9.94, 8.15], [-0.03, 7.97, 9.27], [-0.08, 11.61, 9.84], [1.47, 9.77, 10.7], [1.22, 7.19, 11.38], [-0.62, 9.18, 11.64], [0.11, 11.35, 12.84], [1.32, 7.07, 14.05], [1.29, 9.66, 14.59], [-0.02, 11.66, 15.58], [-0.01, 7.93, 16.11], [1.36, 9.93, 17.2], [1.35, 12.5, 17.72], [0.0, 8.18, 18.76], [0.0, 10.78, 19.29], [1.35, 6.47, 20.36], [1.35, 9.06, 20.86], [0.0, 11.05, 21.94], [0.0, 7.3, 22.47], [2.7, 7.31, 2.91], [2.7, 11.06, 3.44], [4.06, 9.07, 4.53], [4.06, 6.48, 5.02], [2.71, 10.79, 6.07], [2.71, 8.2, 6.62], [4.07, 12.52, 7.66], [4.07, 9.93, 8.15], [2.7, 7.93, 9.24], [2.74, 11.71, 9.75], [4.09, 9.7, 10.73], [4.08, 7.08, 11.28], [2.75, 8.82, 12.71], [2.69, 11.42, 12.78], [4.1, 7.06, 14.12], [4.08, 9.69, 14.67], [2.71, 11.67, 15.58], [2.7, 7.91, 16.14], [4.06, 9.93, 17.24], [4.06, 12.51, 17.72], [2.7, 8.19, 18.77], [2.7, 10.79, 19.3], [4.06, 6.47, 20.37], [4.06, 9.07, 20.86], [2.7, 11.05, 21.94], [2.7, 7.3, 22.47], [-2.63, 11.3, 12.47]]}, "notes_on_the_results": {"doubts": ["For Ar as an interstitial, or on a site beside an interstitial Ru atom, at the boundary: its highest hop along [10-1-1] moves 4 atoms at once, by 7.1 Å in all, in a cell only 8.3 Å wide, so its barrier may depend on that width."]}, "run_times": ["search for forms and paths on the learned potential PET-MAD, 27 runs (95 to 129 atoms): 2 to 1,118 s each on 8 vCPUs (AMD EPYC, Intel Xeon).", "search for forms and paths on the learned potential PET-MAD, 2 runs (127 to 129 atoms): 1,852 to 5,735 s each on 16 vCPUs (AMD EPYC, Intel Xeon).", "force constants on the learned potential PET-MAD, from which DFT's optimiser starts, 19 runs (127 to 129 atoms): 37 to 226 s each on 8 vCPUs (AMD EPYC, Intel Xeon).", "r²SCAN relaxations of forms, paths and saddles in the DFT code, 29 runs (127 to 129 atoms): 11 to 157 s each on one H100.", "r²SCAN single point, with a search for lower electronic states, in the DFT code, 18 runs (127 to 129 atoms): 41 to 63 s each on one H100.", "PBEsol stresses of the perfect crystal, for its lattice, in the DFT code (2 atoms): 13 s on 16 vCPUs (AMD EPYC).", "PBEsol single point, with a search for lower electronic states, in the DFT code, 9 runs (127 to 129 atoms): 20 to 30 s each on one H100.", "RPBE stresses of the perfect crystal, for its lattice, in the DFT code (2 atoms): 13 s on 16 vCPUs (AMD EPYC).", "RPBE single point, with a search for lower electronic states, in the DFT code, 9 runs (127 to 129 atoms): 21 to 27 s each on one H100.", "r²SCAN single point, with a search for lower electronic states, in the DFT code (128 atoms): 682 s on 16 vCPUs (AMD EPYC).", "PBEsol single point, with a search for lower electronic states, in the DFT code (128 atoms): 284 s on 16 vCPUs (AMD EPYC).", "RPBE single point, with a search for lower electronic states, in the DFT code (128 atoms): 331 s on 16 vCPUs (AMD EPYC).", "r²SCAN relaxations of forms, paths and saddles in the DFT code, 6 runs (95 to 96 atoms): 194 to 857 s each on 8 vCPUs (AMD EPYC 9755).", "r²SCAN single point, with a search for lower electronic states, in the DFT code, 7 runs (95 to 96 atoms): 676 to 1,299 s each on 8 vCPUs (AMD EPYC, AMD EPYC 9755).", "PBEsol single point, with a search for lower electronic states, in the DFT code, 4 runs (95 to 96 atoms): 238 to 590 s each on 8 vCPUs (AMD EPYC, AMD EPYC 9755).", "RPBE single point, with a search for lower electronic states, in the DFT code, 4 runs (95 to 96 atoms): 251 to 630 s each on 8 vCPUs (AMD EPYC, AMD EPYC 9755)."]}